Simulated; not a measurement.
{"formula": "Ba3Ag2P4", "space_group": "C2/m", "property": "band gap", "method": {"name": "HSE06, without phonons or spin–orbit coupling", "program": "dft", "known_error": "In our tests HSE06 closed several narrow gaps, of up to 0.3 eV, and an optical one of 0.75 eV. A zero can also be false where the real crystal has a lower symmetry."}, "structure": {"cell": {"a": 11.704, "b": 4.495, "c": 8.564, "beta": 95.09}, "sites": [["Ba", "2a", 0, 0, 0], ["Ba", "4i", 0.3359, 0, 0.3272], ["Ag", "4i", 0.3864, 0, 0.7236], ["P", "4i", 0.0578, 0, 0.399], ["P", "4i", 0.2736, 0, 0.9597]], "relaxed_in": "r²SCAN+rVV10", "starting_structure": "a calculated one from the Alexandria database"}, "values": {"band_gap_eV": 0.0}, "ground_state": {"method": "r²SCAN+rVV10", "program": "dft", "energy_above_hull_meV_per_atom": 85, "band_gap_eV": 0.0, "magnetic_order": "none"}, "run_times": {"this_property": ["HSE06 single point with band energies (9 atoms, 72 k-points, bands at 12 k-points): 22 s on 16 vCPUs (AMD EPYC)."]}}